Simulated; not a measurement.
{"formula": "Pr2ZnPdO6", "space_group": "P2_1/c", "property": "orbital make-up of the electronic states", "method": {"name": "r²SCAN, with Löwdin's projections of the states", "program": "our DFT code", "known_error": "In our tests on 61 crystals, our DFT code and VASP agreed within 0.05 eV on a centre and 1 point on a share nine times in ten, but another choice of orbitals often changes a share by 10 to 60% of itself, and typically moves a centre by 0.1 eV, or by 0.3 for an early metal's d and 0.7 for a metal's p."}, "notes": ["Our DFT code projects the states on free atoms' orbitals, made orthogonal by Löwdin's method, and our own script averages over energy, so counts and shares are approximate.", "A shell's centre is the mean energy of the middle 80% of its filled states, over all its element's atoms, and its marks are the means around their 10% and 90% points. Its count includes its share of the bonds, so a formally empty shell has one too.", "What a shell has below the lowest energy that is counted, as in the 2s bands of N, O and F, is left out, so its count can be short.", "In our tests against measurement (in arXiv:1505.05245 and arXiv:2007.11150), r²SCAN put the d states of Zn and Cd 1.6 to 3.2 eV too high.", "Energies are from the valence-band top, and states are counted down to −12 eV, or −17 for Zn 3d. A shell may have gaps between its marks, so its centre is a mean and needn't be a level. Weight in a distant band can pull a mark far out, and the centre too.", "The shares of the highest filled and the lowest empty state are means over any states that are degenerate with them. Those within 0.3 eV can differ, since a flatter band nearby can outweigh that state.", "The rest of the states lies in shells that aren't named, such as most elements' outer s, or in no orbital, as between the atoms. Most metals' empty p shells aren't projected on, so their neighbours' counts and shares take in part of that weight.", "The d shell of Pr is wide enough to take in part of the neighbours' states, so its weight in the filled states can be too high.", "The remaining notes are on the crystal's structure and ground state.", "Pr is calculated as trivalent, with its 4f electrons held in the core, so their moment and levels are left out. Its PAW file is pslibrary's, regenerated with an added f projector that was set by agreement with VASP.", "Pr's filled 4f level can really lie above the anions' bands, and narrow the gap greatly.", "The gap of an oxide of Zn, Cd, In or tetravalent Sn in r²SCAN is often half the real one."], "structure": {"cell": {"a": 5.512, "b": 5.7, "c": 9.584, "beta": 125.06}, "sites": [["Pr", "4e", 0.2637, 0.0581, 0.7496], ["Zn", "2a", 0, 0, 0], ["Pd", "2d", 0.5, 0, 0.5], ["O", "4e", 0.1632, 0.0226, 0.2525], ["O", "4e", 0.2543, 0.702, 0.047], ["O", "4e", 0.349, 0.2097, 0.048]], "relaxed_in": "r²SCAN", "starting_structure": "a calculated one from the Alexandria database"}, "values": {"filled_shells": {"Pr 5d": {"electrons_per_atom": 1.2, "centre_eV": -2.9, "lower_mark_eV": -5.3, "upper_mark_eV": -0.9}, "Zn 3d": {"electrons_per_atom": 9.9, "centre_eV": -4.86, "lower_mark_eV": -5.8, "upper_mark_eV": -2.4}, "Pd 4d": {"electrons_per_atom": 7.9, "centre_eV": -3.53, "lower_mark_eV": -5.8, "upper_mark_eV": -0.4}, "O 2p": {"electrons_per_atom": 5.0, "centre_eV": -2.43, "lower_mark_eV": -5.3, "upper_mark_eV": -0.6}}, "shares_within_0.3_eV_of_the_valence_band_top_percent": {"O 2p": 65, "Pd 4d": 28, "Pr 5d": 3, "Zn 3d": 2, "the rest": 3}, "shares_within_0.3_eV_of_the_conduction_band_bottom_percent": {"Pd 4d": 41, "O 2p": 41, "Pr 5d": 3, "Zn 3d": 1, "the rest": 14}, "shares_of_the_highest_filled_state_percent": {"O 2p": 64, "Pd 4d": 30, "Pr 5d": 3, "Zn 3d": 1, "the rest": 2}, "shares_of_the_lowest_empty_state_percent": {"Pd 4d": 41, "O 2p": 40, "Pr 5d": 3, "Zn 3d": 1, "the rest": 16}}, "ground_state": {"method": "r²SCAN", "program": "our DFT code", "energy_above_hull_meV_per_atom": 0, "magnetic_order_without_4f_moments": "none"}, "run_times": {"this_property": ["Our DFT code, r²SCAN single point with density of states (20 atoms, 100 k-points, 700-point k-mesh for the density of states): 48 s on 16 vCPUs (Intel Xeon)."]}}